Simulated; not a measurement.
{"formula": "Zr6Ga2C", "space_group": "P2_1/c", "property": "electric field gradients and quadrupole couplings", "method": {"name": "r²SCAN", "program": "dft", "known_error": "In our tests on 74 crystals, none a known magnet or with a U, 83 quadrupole couplings lay typically 10% from the measured ones, but small ones can be far off, and in four salts with nearly degenerate d orbitals Fe's Mössbauer splittings were mostly 1.6 to 3 times too large."}, "notes": ["The gradients are for atoms at rest. Vzz is the tensor's principal value of largest size. A coupling is the size of eQVzz/h, for the isotope's tabulated quadrupole moment Q (Stone, IAEA, INDC(NDS)-0833, 2021). A site's number counts its element's sites in the structure's order.", "The gradients are those of the magnetic state, whose order, uneven filling of the orbitals or slight distortion can give a site a gradient or an asymmetry that the structure's symmetry forbids. Where it makes a site's atoms differ, the largest is given. An NQR line leaves out the hyperfine field of that order, which would split it."], "caution": "Some of these results are doubtful; see the notes after them.", "values": {"sites": {"Zr1": {"Vzz_1e21_V_per_m2": 7.21, "asymmetry": 0.67, "isotope": "91Zr", "quadrupole_coupling_size_MHz": 30.7, "highest_NQR_line_MHz": 8.57}, "Zr2": {"Vzz_1e21_V_per_m2": 6.96, "asymmetry": 0.93, "isotope": "91Zr", "quadrupole_coupling_size_MHz": 29.6, "highest_NQR_line_MHz": 7.92}, "Zr3": {"Vzz_1e21_V_per_m2": 4.7, "asymmetry": 1.0, "isotope": "91Zr", "quadrupole_coupling_size_MHz": 20.0, "highest_NQR_line_MHz": 5.3}, "Ga": {"Vzz_1e21_V_per_m2": 3.95, "asymmetry": 0.15, "Vzz_axis": "at 74° to its shortest bond (to Zr)", "isotope": "69Ga", "quadrupole_coupling_size_MHz": 16.3, "highest_NQR_line_MHz": 8.19}, "C": {"Vzz_1e21_V_per_m2": 0.21, "asymmetry": 0.96}}}, "structure": {"cell": {"a": 5.792, "b": 7.072, "c": 10.359, "beta": 122.75}, "sites": [["Zr", "4e", 0.137, 0.0279, 0.2546], ["Zr", "4e", 0.1929, 0.7015, 0.0491], ["Zr", "4e", 0.3812, 0.1664, 0.0461], ["Ga", "4e", 0.3157, 0.1113, 0.7442], ["C", "2a", 0, 0, 0]], "relaxed_in": "r²SCAN", "starting_structure": "a calculated one from the Alexandria database"}, "ground_state": {"method": "r²SCAN", "program": "dft", "energy_above_hull_meV_per_atom": 98, "magnetic_order": "ferromagnetic", "kind_of_order_is_decided_in_this_method": false}, "notes_on_the_results": {"notes": ["By Löwdin's projections, Ga's p orbital along the axis of Vzz holds 0.92 electrons, and the two across it 0.94 each on average. These counts move charge from anions to cations, so they compare only between sites with like neighbours, and to about 0.03 electron. In our tests an imbalance of under 0.2 electron followed the gradient poorly.", "At Zr1, Zr2, Zr3 and C, a coarser mesh of k-points may change the gradient by up to a quarter, or by 0.04 × 10²¹ V/m² where it is small.", "Where the asymmetry is near 1, Vzz's sign and axis say little.", "The remaining notes are on the crystal's structure and ground state.", "The magnetic order is undecided, since the lowest states are too close to rank with confidence. DFT often gives a metal weak moments that the real one lacks, so this one's may not be real."]}, "run_times": {"this_property": ["r²SCAN single point with electric field gradients, 2 runs (18 atoms, spin-polarised): 93 s (240 k-points) and 2.2 min (560 k-points) on 16 vCPUs (AMD EPYC).", "r²SCAN single point (18 atoms, 240 k-points, spin-polarised): 1.7 min on 16 vCPUs (AMD EPYC).", "Together these used 87 vCPU-minutes."]}}